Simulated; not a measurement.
{"formula": "Ta3Al3B", "space_group": "Fd-3m", "property": "relaxed structure and formation energy", "method": {"name": "r²SCAN", "program": "dft", "known_error": "On alloys and other crystals with few anions or none in our tests, it missed measured formation enthalpies by 0.05 eV per atom and volumes by 1.5% on average. Its competing phases and elements may have used any of our builds. Put on one zero, their energies agreed within 0.13 meV per atom in nine of ten, but about one magnetic run in fifty ended in another state."}, "notes": ["A learned potential took the relaxation's first steps, and DFT finished it. No distortion of lower symmetry was looked for, except any that an order of spins or orbitals brings, so the crystal may be unstable against one.", "The values with spin–orbit coupling rest on a further run, with no atom moved. All the others leave it out.", "The hull is built from a list of measured and predicted phases of these elements, in the same method. Most of those were relaxed by a learned potential and then loosely by DFT, which in a few left the potential's cell as it was.", "In our tests the cohesive energies of 22 transition metals missed by 0.4 eV per atom on average, and a compound carries its elements' errors in proportion.", "The states at the Fermi level are averaged over about 0.1 eV.", "A label such as Al1 counts that element's sites, in the structure's order.", "The formation energy is relative to bcc Ta, fcc Al and α-rhombohedral B.", "Our list of phases has no other structure of this formula, so none was compared."], "values": {"formation_energy_eV_per_atom": -0.409, "energy_above_hull_meV_per_atom": 90, "cohesive_energy_eV_per_atom": 6.24, "band_gap_eV": 0.0, "states_at_fermi_level_per_eV_per_atom": 0.29, "unenhanced_sommerfeld_coefficient_mJ_per_K2_per_mol_of_atoms": 0.69, "density_g_per_cm3": 10.06, "volume_Å3_per_atom": 14.96, "magnetic_order": "none", "formation_energy_with_spin_orbit_eV_per_atom": -0.415, "band_gap_with_spin_orbit_eV": 0.0, "states_at_fermi_level_with_spin_orbit_per_eV_per_atom": 0.32, "dimensions_of_bonding": 3, "is_polar": false, "nearest_neighbours_Å": {"Ta–B": 2.23, "Al–Al": 2.6}, "neighbours": {"Ta": "2 B at 2.23 Å (140° apart), 6 Al (2 at 2.75, 2 at 3.03 and 2 at 3.05 Å) and 8 Ta (4 at 3.14 and 4 at 3.18 Å)", "Al1": "6 Al at 2.60 Å and 6 Ta at 3.05 Å [icosahedron]", "Al2": "6 Al (3 at 2.60 and 3 at 2.95 Å) and 6 Ta (3 at 2.75 and 3 at 3.03 Å)", "B": "6 Ta at 2.23 Å [BTa₆ octahedron]"}, "lowest_mixture_of_other_formulas": [{"formula": "TaAl3", "space_group": "I4/mmm", "share_of_atoms": 0.457, "formation_energy_eV_per_atom": -0.369, "structure_is_from": "the Materials Project"}, {"formula": "TaB", "space_group": "Cmcm", "share_of_atoms": 0.286, "formation_energy_eV_per_atom": -0.884, "structure_is_from": "the Materials Project"}, {"formula": "Ta2Al", "space_group": "P4_2/mnm", "share_of_atoms": 0.257, "formation_energy_eV_per_atom": -0.302, "structure_is_from": "the Materials Project"}], "energy_above_that_mixture_meV_per_atom": 90}, "structure": {"origin_choice": 2, "cell": {"a": 11.878}, "sites": [["Ta", "48f", 0.4359, 0.125, 0.125], ["Al", "16c", 0, 0, 0], ["Al", "32e", 0.2127, 0.2127, 0.2127], ["B", "16d", 0.5, 0.5, 0.5]], "relaxed_in": "r²SCAN", "before_relaxation": {"source": "a calculated one from the Alexandria database", "space_group": "Fd-3m", "origin_choice": 2, "cell": {"a": 11.943}, "sites": [["Ta", "48f", 0.4359, 0.125, 0.125], ["Al", "16c", 0, 0, 0], ["Al", "32e", 0.213, 0.213, 0.213], ["B", "16d", 0.5, 0.5, 0.5]]}}, "notes_on_the_results": {"notes": ["No lower state came from starting with parallel spins."]}, "run_times": {"relaxation_and_ground_state": ["The learned potential PET-MAD, first guess at the structure, which DFT may not use (28 atoms): 11 s on 4 vCPUs (AMD EPYC).", "r²SCAN single point, 2 runs (28 atoms): 15 s (5×5×5 k-mesh, light settings) and 24 s (3×3×3 k-mesh, spin-polarised) on 4 vCPUs (Intel Xeon).", "r²SCAN single point, 3 runs (28 atoms): from 5 s (6×6×6 k-mesh) to 12 s (5×5×5 k-mesh, spin-polarised, light settings) on 16 vCPUs, summing to 27 s.", "r²SCAN relaxation (28 atoms, 5×5×5 k-mesh, 6 steps): 9 s on 16 vCPUs (AMD EPYC).", "r²SCAN single point with band energies (28 atoms, 5×5×5 k-mesh, bands at 29 k-points): 9 s on 16 vCPUs (Intel Xeon).", "r²SCAN single point with density of states (28 atoms, 4×4×4 k-mesh, 8×8×8 k-mesh for the density of states): 20 s on 16 vCPUs (Intel Xeon).", "r²SCAN+SOC single point with density of states (28 atoms, 4×4×4 k-mesh, 8×8×8 k-mesh for the density of states): 40 s on 16 vCPUs (Intel Xeon).", "Together these used 31 vCPU-minutes."]}}